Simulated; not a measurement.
{"formula": "FrMoF4", "space_group": "P4/mbm", "property": "Bader charges", "method": {"name": "r²SCAN+U (U = 2.7 eV on Mo), with Bader's analysis of the density", "program": "our DFT code", "known_error": "In our tests on over 100 crystals, our DFT code's and VASP's mean charges of an element differed by 0.01 e in the median, and by about 0.3 e at most, in perchlorates, where our DFT code's match a calculation with all the electrons."}, "notes": ["A Bader charge is not an oxidation state: in a salt it's usually smaller, and in an alloy it also counts how the atoms share the space.", "Our own script averages the atoms' charges, and gives any maximum of the density on a bond between two like atoms of a non-metal or metalloid to those atoms.", "The values leave out spin–orbit coupling.", "The remaining notes are on the crystal's structure and ground state.", "Nearly all the compounds of Fr from which the hull is built are copies of like elements' compounds, so a missing competing phase is likelier than usual.", "The gap in r²SCAN+U may be too narrow, but a U on Mo or W can also open a gap in a crystal that is really a metal.", "r²SCAN+U can choose the wrong magnetic order, or give one to a crystal that really has none."], "structure": {"cell": {"a": 5.702, "c": 6.933}, "sites": [["Fr", "2c", 0, 0.5, 0.5], ["Mo", "2a", 0, 0, 0], ["F", "4e", 0, 0, 0.2933], ["F", "4g", 0.1853, 0.6853, 0]], "relaxed_in": "r²SCAN+U (U = 2.7 eV on Mo)", "starting_structure": "a guess, made by putting other elements into another crystal's structure, with its cell estimated from like compounds, by learned potentials and a fit to DFT's volumes"}, "values": {"mean_charges_e": {"Fr": 0.95, "Mo": 2.19, "F": -0.78}, "mean_basin_volumes_Å3": {"Fr": 38.1, "Mo": 12.9, "F": 15.4}}, "ground_state": {"method": "r²SCAN+U", "program": "our DFT code", "energy_above_hull_meV_per_atom": 0, "magnetic_order": "antiferromagnetic"}, "notes_on_the_results": {"notes": ["The remaining notes are on the crystal's structure and ground state.", "The crystal's relaxation began in space group P2_1/c with 12 atoms in the primitive cell, and ended within 0.03 Å of the higher symmetry of space group P4/mbm."]}, "run_times": {"this_property": ["Our DFT code, r²SCAN+U single point with Bader charges (12 atoms, 200 k-points, spin-polarised): 73 s on 16 vCPUs (Intel Xeon)."]}}